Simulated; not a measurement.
{"formula": "Ba2MgAl2", "space_group": "C2/m", "property": "plasma frequency and Fermi velocity", "method": {"name": "r²SCAN", "program": "The DFT code and BoltzTraP2 26.3.1", "known_error": "In our tests on 28 metals, its plasma frequencies missed the measured ones by 13% in the median and were mostly too high, most of all in the magnets Fe and FeSn, at 1.7 and 2.6 times the measured."}, "notes": ["BoltzTraP2 interpolated the bands from 1440 irreducible k-points. The sums over the Fermi surface are at 300 K, without spin–orbit coupling. The plasma frequency is Drude's, unscreened. All electrons are taken to have one mean free path λ, which isn't calculated. Correlations that make electrons heavier are left out."], "values": {"plasma_frequency_eV": 2.13, "rms_fermi_velocity_1e5_m_per_s": 2.93, "resistivity_times_mean_free_path_1e-16_ohm_m2": 33.4, "lowest_plasma_frequency_eV": 1.79, "highest_plasma_frequency_eV": 2.3, "resistivity_times_mean_free_path_along_best_axis_1e-16_ohm_m2": 28.8, "resistivity_times_mean_free_path_along_worst_axis_1e-16_ohm_m2": 46.6}, "structure": {"cell": {"a": 11.767, "b": 5.327, "c": 12.001, "beta": 115.68}, "sites": [["Ba", "4i", 0.0907, 0, 0.383], ["Ba", "4i", 0.3134, 0, 0.8267], ["Mg", "4i", 0.359, 0, 0.1364], ["Al", "4i", 0.0786, 0, 0.9477], ["Al", "4i", 0.4008, 0, 0.3968]], "relaxed_in": "r²SCAN", "starting_structure": "a calculated one from the Alexandria database"}, "ground_state": {"method": "r²SCAN", "program": "dft", "energy_above_hull_meV_per_atom": 67, "magnetic_order": "none"}, "notes_on_the_results": {"notes": ["The plasma frequency is 2.30 eV at 11° from [10−1], 2.25 along b and 1.79 at 10° from [101], with a root mean square of 2.13. On their own k-mesh, these sums have 0.68 states per eV and atom at the Fermi level.", "The resistivity times λ is 28.8 × 10⁻¹⁶ Ω m² along b, 29.7 at 20° from a and 46.6 at 20° from the normal to the ab plane, with a harmonic mean of 33.4."]}, "run_times": {"this_property": ["r²SCAN single point with band energies, 7 runs (10 atoms, 128 k-points): from 9 s (bands at 69 k-points) to 39 s (bands at 1,440 k-points) on 16 vCPUs (AMD EPYC), summing to 1.9 min.", "BoltzTraP2, band interpolation and Boltzmann transport, 4 runs (10 atoms, 6 bands): from 3 s (516 irreducible k-points) to 11 s (1,440 irreducible k-points) on 4 vCPUs (Intel Xeon), summing to 22 s.", "Together these used 32 vCPU-minutes."]}}